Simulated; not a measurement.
{"formula": "Er2Be2GeO7", "space_group": "P-42_1m", "property": "piezoelectric response", "method": {"name": "r²SCAN, from the Berry phases and stresses of strained cells, the Born charges and the vibrations at Γ, at 0 K", "program": "our DFT code", "known_error": "In our tests of r²SCAN on three crystals like wurtzite, d₃₃ was 2 to 20% from the measured one, and a soft crystal's coefficients, or those whose electrons' and atoms' parts largely cancel, can be much further off; none of those tests used our PAW files with 4f in the core."}, "notes": ["The coefficients are the independent ones of one domain, in Voigt's notation, with x along a and y in the plane of a and b. e is for a held strain, and d for a free crystal. Both change sign in the inverted crystal.", "The remaining notes are on the crystal's structure and ground state.", "Er is calculated as trivalent, with its 4f electrons held in the core, so their moment and levels are left out. Its PAW file is pslibrary's, regenerated with an added f projector that was set by agreement with VASP.", "The gap in r²SCAN is usually too narrow, but the 4f levels that are left out, above all Pr's and Tb's, can really lie inside a wide gap, and make the real one narrower still."], "structure": {"cell": {"a": 7.332, "c": 4.75}, "sites": [["Er", "4e", 0.1578, 0.6578, 0.4939], ["Be", "4e", 0.3643, 0.8643, 0.0498], ["Ge", "2a", 0, 0, 0], ["O", "2c", 0, 0.5, 0.8104], ["O", "4e", 0.3577, 0.8577, 0.7177], ["O", "8f", 0.0822, 0.1706, 0.78]], "relaxed_in": "r²SCAN", "starting_structure": "a measured one from the Crystallography Open Database"}, "values": {"largest_longitudinal_e_C_per_m2": 0.3, "largest_longitudinal_d_pC_per_N": 1.8, "largest_shear_d_pC_per_N": 3.7, "size_of_hydrostatic_d_pC_per_N": 0.0, "largest_longitudinal_g_mV_m_per_N": 16.2, "largest_thickness_coupling_k2_percent": 0.3, "largest_shear_thickness_coupling_k2_percent": 0.8, "largest_clamped_film_e31f_C_per_m2": 0.33, "largest_harvesting_figure_GPa": 0.95, "e_C_per_m2": {"e14": 0.29, "e36": 0.2}, "d_pC_per_N": {"d14": 3.7, "d36": 1.9}, "elastic_constants_GPa": {"C11": 301, "C12": 134, "C13": 93.4, "C33": 305, "C44": 77.8, "C66": 108}}, "ground_state": {"method": "r²SCAN", "program": "our DFT code", "energy_above_hull_meV_per_atom": 0, "magnetic_order_without_4f_moments": "none"}, "notes_on_the_results": {"notes": ["The longitudinal e is largest in size along (x, y, z) = (0.58, 0.58, 0.58), at +0.30 C/m². Of that, +0.09 comes from the electrons with the atoms held, and +0.21 from the atoms' shifts, to which the vibration at 166 cm⁻¹ (43% Er, 29% O and 24% Ge, by kinetic energy) gives +0.28.", "A plate's most nearly longitudinal thickness vibration has a coupling k² of up to 0.3%, with the plate's normal along (x, y, z) = (0.55, 0.55, 0.63). Along it, the static permittivity with the cell held is 12.1, and the stiffness against stretching is 285 GPa. A shear thickness vibration's k² is up to 0.8%, with the normal along the lattice's [110]. Its motion is along (x, y, z) = (0.00, 0.00, 1.00), with an e of 0.29 C/m² in size and a stiffness at zero field of 77.8 GPa. The static permittivity along that normal is 14.1.", "In a film that its substrate holds in the plane, the transverse coefficient e₃₁,f, which is the charge on its faces for a stretch in the plane, is up to 0.33 C/m² in size, with the film's normal along (x, y, z) = (0.44, 0.78, 0.44). With that normal, e₃₁,f is −0.33 C/m² for a stretch along (x, y, z) = (−0.62, −0.09, 0.78), against −0.09 for one across that. Of the −0.33, −0.08 comes from the electrons with the atoms held, and −0.25 from the atoms' shifts, to which the vibration at 166 cm⁻¹ (43% Er, 29% O and 24% Ge, by kinetic energy) gives −0.41. The harvesting figure e₃₁,f²/ε is up to 0.95 GPa, with the normal along (x, y, z) = (0.46, 0.75, 0.48), where the film's relative permittivity is 13.0.", "In size, the largest longitudinal d is 1.8 pC/N, along (x, y, z) = (0.58, 0.58, 0.58). The largest voltage coefficient g of a plate with electrodes on its faces, which is d over the free crystal's permittivity, both along its normal, is 16.2 mV m/N, along (x, y, z) = (0.55, 0.55, 0.63). The largest shear coefficient of any cut is 3.7 pC/N in size, with the field along a, and the shear in the plane normal to the field. The crystal isn't polar, so an equal pressure on all sides gives no polarisation."]}, "run_times": {"this_property": ["Our DFT code, r²SCAN DFPT Γ-point phonons, permittivity and Born charges with their ground state (24 atoms, 48 k-points): 7.0 min on 16 vCPUs (Intel Xeon).", "Our DFT code, r²SCAN single point with Berry-phase polarisation, 3 runs (24 atoms, 96 k-points): 41 to 59 s each on 4 vCPUs (Intel Xeon), summing to 2.6 min.", "Our DFT code, r²SCAN single point with Berry-phase polarisation, 2 runs (24 atoms, 96 k-points): 23 to 31 s each on 16 vCPUs (Intel Xeon).", "Together these used 2.3 vCPU-hours."]}}